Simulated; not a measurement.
{"formula": "Ti2RuAl", "space_group": "P4/mmm", "property": "Mössbauer parameters", "of": {"nucleus": "99Ru"}, "method": {"name": "r²SCAN", "program": "dft", "known_error": "In our tests its isomer shifts missed 11 measured ones by 0.06 mm/s on average, of a range of 1.9."}, "notes": ["The parameters are for atoms at rest. Velocities are for the γ ray of 89.4 keV. The coupling is eQVzz, for the excited level's tabulated quadrupole moment Q of +231 mb (Stone, IAEA, INDC(NDS)-0833, 2021).", "The hyperfine field rests on the calculated magnetic order, leaves out its orbital and dipolar parts, which can be as large, and isn't given as a value. In our tests on two oxides, with parallel spins, it was 0.9 and 2.9 times the measured one.", "The isomer shift is against Ru metal, from the density at the nucleus by a straight line that is fitted to the measured shifts of 11 sites. Four of those are complex ions, which we calculated in salts of our own choice. We haven't compared this nucleus's calculated couplings with measured ones.", "The gradients are those of the magnetic state, whose order, uneven filling of the orbitals or slight distortion can give a site a gradient or an asymmetry that the structure's symmetry forbids."], "caution": "The crystal's structure or ground state is in some doubt; see the notes after the results.", "values": {"sites": {"Ru": {"isomer_shift_mm_per_s": 0.06, "quadrupole_coupling_mm_per_s": -0.12, "Vzz_1e21_V_per_m2": -1.49, "asymmetry": 0, "Vzz_axis": "along c", "contact_hyperfine_field_T": null}}}, "structure": {"cell": {"a": 3.14, "c": 6.144}, "sites": [["Ti", "2g", 0, 0, 0.2375], ["Ru", "1c", 0.5, 0.5, 0], ["Al", "1d", 0.5, 0.5, 0.5]], "relaxed_in": "r²SCAN", "starting_structure": "a calculated one from the Alexandria database"}, "ground_state": {"method": "r²SCAN", "program": "dft", "energy_above_hull_meV_per_atom": 92, "magnetic_order": "antiferromagnetic", "kind_of_order_is_decided_in_this_method": false}, "notes_on_the_results": {"notes": ["At Ru the calculation gives a contact hyperfine field of zero.", "By Löwdin's projections, Ru's d orbitals hold 7.38 electrons, and dxy + dx²−y² − (dxz + dyz)/2 − dz² is +0.01, with z along the axis of Vzz. These counts move charge from anions to cations, so they compare only between sites with like neighbours, and to about 0.03 electron. A positive imbalance makes Vzz more positive, but uneven p orbitals, which aren't counted, often outweigh it.", "The remaining notes are on the crystal's structure and ground state.", "The magnetic order is undecided, since the lowest states are too close to rank with confidence. Only some starts reach its moments, and DFT often gives such a metal moments that the real one lacks, so this one's may not be real."]}, "run_times": {"this_property": ["r²SCAN single point with electric field gradients, 2 runs (8 atoms, spin-polarised): 31 s (1,536 k-points) and 45 s (3,380 k-points) on 16 vCPUs (Intel Xeon).", "r²SCAN single point (8 atoms, 1,734 k-points, spin-polarised): 29 s on 16 vCPUs (Intel Xeon).", "Together these used 28 vCPU-minutes."]}}